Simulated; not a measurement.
{"formula": "Ti5IrZn2", "space_group": "I4/mmm", "property": "magnetic moments under pressure", "method": {"name": "r²SCAN, from cells of slightly less and more volume with the shape and atoms relaxed, at 0 K", "program": "dft", "known_error": "In our tests of r²SCAN on three strongly magnetic metals, the net moment's fall with pressure was within 12% of the measured one in two of them, but three times too small in YFe₂, and in 29 crystals whose d ln m/d ln V was 1 or more, another meta-GGA found no magnetic order in half, and typically differed by a factor of two in the rest."}, "notes": ["The values leave out spin–orbit coupling.", "The remaining notes are on the crystal's structure and ground state.", "r²SCAN can give a metal moments that are too large, or that the real one lacks, and can choose the wrong order."], "structure": {"cell": {"a": 4.458, "c": 12.477}, "sites": [["Ti", "2a", 0, 0, 0], ["Ti", "8g", 0, 0.5, 0.1241], ["Ir", "2b", 0, 0, 0.5], ["Zn", "4e", 0, 0, 0.2463]], "relaxed_in": "r²SCAN", "starting_structure": "a calculated one from the Alexandria database"}, "values": {"log_moment_slope_with_log_volume": 1.45, "hydrostatic_bulk_modulus_GPa": 143}, "ground_state": {"method": "r²SCAN", "program": "dft", "energy_above_hull_meV_per_atom": 40, "magnetic_order": "antiferromagnetic"}, "notes_on_the_results": {"notes": ["With 2% less and more volume (steps of 0.02 in ln V), and the shape and atoms relaxed, in the same magnetic order, the pressure changes by +2.97 and −2.74 GPa, which is a bulk modulus of 143 GPa. Each 1% of volume changes a by 0.26% and c by 0.49%.", "The integral of the spin density's size, which is 0.33 μB per atom, changes by −2.93% when squeezed and by +2.87% when stretched, so d ln m/d ln V is 1.45."]}, "run_times": {"this_property": ["r²SCAN relaxation in a fixed cell, 7 runs (16 atoms, 392 k-points, spin-polarised): from 50 s (1 step) to 2.6 min (3 steps) on 16 vCPUs, summing to 9.4 min."]}}